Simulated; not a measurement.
{"formula": "Sb2Te3", "space_group": "R-3m", "property": "the gap in a hybrid whose exact exchange follows the crystal's screening at every distance", "method": {"name": "a range-separated dielectric-dependent hybrid, starting from the crystal as relaxed in r²SCAN+rVV10", "program": "dft", "run_in": "DD-RSH-CAM", "by_quantity": ["band gap: DD-RSH-CAM; without spin–orbit coupling, which may invert its bands"], "in_general": "DD-RSH-CAM (Chen et al., 2018, Phys. Rev. Materials 2, 073803) has full exact exchange at short range, and at long range a share 1/ε∞, by r²SCAN. Elements beyond Ni bring spin–orbit coupling, except beside some lanthanides. Zero-point motion is omitted. On 37 semiconductors without O or Cu, at measured cells, its mean error was 0.16 eV, and plain HSE06's 0.22. Many oxides' gaps are 0.5 to 1 eV too wide. The DFT code gives the permittivity, the screening and the levels. Our own scripts fit the range, and find the band edges, taking levels between the k-mesh's points from a like hybrid of shorter range."}, "caution": "Some of these results are doubtful; see the notes after them.", "structure": {"cell": {"a": 4.284, "c": 31}, "sites": [["Sb", "6c", 0, 0, 0.3971], ["Te", "3a", 0, 0, 0], ["Te", "6c", 0, 0, 0.2148]], "relaxed_in": "r²SCAN+rVV10", "starting_structure": "a measured one from the Crystallography Open Database"}, "values": {"band_gap_by_DD-RSH-CAM_in_eV": null, "excess_of_the_least_direct_gap_over_the_band_gap_by_DD-RSH-CAM_in_eV": null, "electronic_permittivity_by_r²SCAN": 38.4, "inverse_range_of_the_screening_in_Å⁻¹": 1.16}, "notes_on_the_results": {"notes": ["The DFT code calculated the crystal as relaxed in r²SCAN+rVV10, with no atom moved, and made its orbitals self-consistent in the dielectric-dependent hybrid DD-RSH-CAM. Here its share of exact exchange falls from 100% at short range to 2.6% at long range, and the rest is PBE's. The share is half way down when two electrons are 0.41 Å apart.", "The share at long range is the inverse of the electronic permittivity, which by perturbation theory in r²SCAN is 38.4, the mean of the principal values 25.6, 44.8 and 44.8. One share is a rough description of screening that differs so much by direction.", "The inverse range, μ = 1.16 Å⁻¹, is fitted to the screening, as calculated at 710 wavevectors in the random-phase approximation on r²SCAN's bands.", "Band gap in DD-RSH-CAM, without spin–orbit coupling: 0.30 eV, direct, at Γ.", "The gap with the coupling isn't given. The coupling leaves r²SCAN with a gap of only 0.09 eV, so this calculation can't rule out that it inverts the bands, which this hybrid would misjudge."]}, "run_times": {"this_calculation": ["r²SCAN DFPT permittivity and Born charges with their ground state (5 atoms, 338 k-points, 12,544-point non-uniform k-mesh for the field's response in a reduced basis): 59 min on 32 vCPUs (AMD EPYC).", "RPA@r²SCAN dielectric matrix at one q-point with its ground state (5 atoms, 4 k-points, 685 empty bands, 150 eV screening cutoff): 9 s on 16 vCPUs (Intel Xeon).", "DD-RSH-CAM single point (5 atoms, 100 k-points): 39 s on 16 vCPUs (Intel Xeon).", "DD-RSH-CAM's screened stand-in single point with band energies, 4 runs (5 atoms, 100 k-points): from 31 s (bands at 3 k-points) to 80 s (bands at 8 k-points) on 16 vCPUs, summing to 3.9 min.", "r²SCAN+SOC single point with band energies (5 atoms, 100 k-points, with a search for the band edges over many further k-points): 50 s on 16 vCPUs (Intel Xeon).", "Together these used 33 vCPU-hours."]}}